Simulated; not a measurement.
{"formula": "Y3Ti3O8Se2", "space_group": "P2_1/m", "property": "band gap", "method": {"name": "HSE06, without phonons or spin–orbit coupling", "program": "dft", "known_error": "In our tests on seven magnetic oxides of Ti or V, HSE06's gap was 0.9 to 2.2 eV wider than the measured one."}, "notes": ["HSE06's band edges were sought on its k-mesh, at points where the ground state's bands lie at or near their edges, and where its own levels pointed to a narrower gap. So a place that symmetry doesn't fix is usually taken from those bands, and is only rough.", "HSE06 can hold up moments and open a false gap in a compound that is really a metal, as many with one d electron or a mixed valence are.", "Coordinates of k are in the reciprocal axes of the conventional cell.", "The remaining notes are on the crystal's structure and ground state.", "r²SCAN+U can choose the wrong magnetic order, or give one to a crystal that really has none.", "A U can give moments to a compound with one d electron that really has none, as it does the metal SrVO₃, and VO₂, whose ions really pair."], "values": {"band_gap_eV": 1.61, "gap_type": "indirect, but nearly direct", "valence_top_at": "near k = (0, 0.22, 0.5)", "conduction_bottom_at": "Γ", "least_direct_gap_eV": 1.62, "least_direct_gap_at": "Γ", "sizes_of_the_largest_moments_within_atomic_spheres_μB": {"Ti": 0.62}}, "structure": {"cell": {"a": 9.756, "b": 3.81, "c": 13.23, "beta": 110.52}, "sites": [["Y", "2e", 0.0464, 0.25, 0.1604], ["Y", "2e", 0.4114, 0.25, 0.5908], ["Y", "2e", 0.5841, 0.25, 0.9162], ["Ti", "2e", 0.6816, 0.25, 0.2275], ["Ti", "2e", 0.8039, 0.25, 0.6012], ["Ti", "2e", 0.946, 0.25, 0.4017], ["O", "2e", -0.0003, 0.25, 0.5727], ["O", "2e", 0.1805, 0.25, 0.4286], ["O", "2e", 0.3642, 0.25, 0.7657], ["O", "2e", 0.552, 0.25, 0.0804], ["O", "2e", 0.6063, 0.25, 0.5299], ["O", "2e", 0.7364, 0.25, 0.3875], ["O", "2e", 0.8737, 0.25, 0.2405], ["O", "2e", 0.883, 0.25, 0.7461], ["Se", "2e", 0.1632, 0.25, 0.9847], ["Se", "2e", 0.3868, 0.25, 0.2543]], "relaxed_in": "r²SCAN+U (U = 1.4 eV on Ti)", "starting_structure": "a guess, made by putting other elements into another crystal's structure, and relaxing or resizing it with learned potentials"}, "ground_state": {"method": "r²SCAN+U", "program": "dft", "energy_above_hull_meV_per_atom": 0, "band_gap_eV": 0.88, "magnetic_order": "antiferromagnetic"}, "run_times": {"this_property": ["HSE06 single point with band energies (32 atoms, 18 k-points, bands at 8 k-points, spin-polarised): 88 s on 16 vCPUs (AMD EPYC)."]}}